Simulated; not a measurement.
{"material": "amorphous SiO₂/largely crystalline HfO₂ with an oxide layer of 75% Pr and 25% Sr", "family": "dipole layers between amorphous silica and largely crystalline hafnia", "design": {"dopant": "Sr", "codopant": "Pr", "share": 75}, "added_cations_1e14_per_cm2": {"Pr": 5.44, "Sr": 1.81}, "method": "Learned potentials made this structure. NEP89 quenched the two films, and PET-MAD relaxed them, and then, with every mass set to 25 u, melted the middle of the stack at 5000 K, held it at 3200 K for 4.5 ps, cooled it to 1400 K in 9 ps and then to 100 K, and relaxed it. r²SCAN in our DFT code at 500 eV (PAW, Γ point, dipole correction) then relaxed it for up to 12 steps, towards 0.12 eV/Å. Atoms tagged 0 stayed where the potentials put them, and those tagged 2 moved as one body. The undoped stacks' and crystalline oxides' values were calculated beforehand in our DFT code, with the same PAW files. A threshold shift is the vacuum step of a blank, which is the same stack with a layer of HfO₂, less this stack's. The learned potential is poor for open 4f shells, so it melted La in place of Pr, and only the DFT relaxation tells the two apart. There Pr is trivalent, with its 4f electrons held in the core, so their levels are left out of the gap.", "check_against_measurements": "This method missed its check: for six elements, differences between mean shifts were 0.32 V off, where 0.25 was allowed and predicting no change gives 0.44. That supports a large change's direction, and not its size. The other quantities are unchecked. No measured shift was compared for Pr. Measured with Sr alone, in other stacks: the most negative of five caps of unknown dose (Kirsch et al., Applied Physics Letters, 2008), whose shifts were 0.25 to 0.6 V in size (Sivasubramani et al., VLSI Symposium 2007).", "limits": "There is no silicon channel, gate metal or fixed charge, and the layer was put at the interface by hand. The potentials have no explicit long-range electrostatics. PET-MAD's energies favour large dipoles more than r²SCAN's do, so it probably exaggerates differences between layers. The slab's free faces can set its gap. The melt's height is fixed by an assumed volume for each oxide, which the added thickness mostly repeats.", "note": "This is one small glass. Its step scatters from glass to glass by 0.6 to 1.2 V, depending on the layer, so only the mean of many is a prediction. A state's shares are as our DFT code divides it among the atoms, and another division would give other shares.", "caution": "Some of these results are doubtful; see the notes after them.", "zero_of_the_shifts": "The blank only adds HfO₂ to HfO₂, which should shift nothing, yet its vacuum step lies 0.26 ± 0.05 V from that of the stack with no layer, for an unknown cause. So the zero of these shifts is unsure by about that much, and those from the blank were mostly more negative than the measured ones.", "threshold_shift_of_all_cells_V": {"mean": -0.801, "standard_error": 0.067, "cells": 128, "mean_from_the_stack_with_no_layer": -0.536}, "r2SCAN": {"vacuum_step_hafnia_less_silica_eV": 0.15, "slab_gap_eV": 3.73, "highest_filled_state_shares": {"O": 0.95, "Si": 0.0, "Hf": 0.05, "Pr": 0.0, "Sr": 0.0}, "lowest_empty_state_shares": {"O": 0.62, "Si": 0.18, "Hf": 0.02, "Pr": 0.17, "Sr": 0.01}, "threshold_shift_V": -1.941, "largest_force_left_eV_per_angstrom": 0.106, "dopants": {"Pr": {"effective_coordination_number": 5.5, "oxygen_bond_angstrom": 2.404, "share_of_its_oxygens_on_Si": 0.55, "share_of_its_oxygens_on_Hf": 0.55}, "Sr": {"effective_coordination_number": 5.0, "oxygen_bond_angstrom": 2.511, "share_of_its_oxygens_on_Si": 0.89, "share_of_its_oxygens_on_Hf": 0.22}}, "Si_O_Si_bridges": 39, "oxygens_on_one_Si": 18, "O_O_bonds": 0}, "structure_from_the_learned_potentials": {"cell_angstrom": [10.5, 10.5, 29.0], "elements": "O O Si O Si O Si O O O O Si O Si O O Si O O O O O O Si O O O O Si O O O Si Si Si O O Si O O Si O Si O O Si Si O O Si O Si Si O Si Si O O O O O O O O O O O Si O O Si Si Hf O O Hf O Hf Hf O O O O O O Hf O Hf O O O O O Hf Hf O Hf Hf O O Hf Hf O O Hf Hf Hf O O Hf O Hf O O O O O O Hf Hf O O O Hf O Hf O O O O O O O O O O O O Hf O O O Hf Hf O Pr O O Sr O Pr Pr Sr O O O O Pr O O Pr O Pr", "tags": "1110001100010010101011111100111101111010010011000101000010111001101101012222221122122222112122221221112112112121112222121212112111211111211211211111111111111111111", "positions_angstrom": [[3.971, 3.027, 9.593], [3.518, 5.73, 9.916], [2.639, 6.954, 10.646], [10.055, 2.446, 8.889], [4.059, 4.326, 5.939], [10.076, 6.903, 7.731], [9.419, 4.246, 15.65], [0.075, 10.17, 12.253], [9.13, 8.247, 5.852], [6.52, 6.773, 7.694], [8.006, 0.011, 5.784], [4.626, 9.325, 10.523], [5.602, 4.932, 5.873], [1.937, 6.441, 5.631], [1.425, 7.25, 9.62], [5.473, 0.71, 6.521], [9.19, 6.431, 13.622], [7.048, 4.171, 7.926], [8.106, 9.376, 12.203], [9.766, 10.467, 7.637], [9.089, 0.23, 10.106], [5.344, 8.326, 9.484], [4.275, 0.38, 10.064], [3.289, 1.506, 9.385], [6.337, 5.009, 10.442], [8.871, 5.401, 9.61], [3.003, 5.303, 5.093], [2.064, 6.485, 7.256], [9.343, 1.522, 16.405], [8.766, 6.181, 12.016], [1.61, 4.052, 9.215], [7.725, 6.775, 14.178], [3.913, 1.186, 6.365], [8.963, 6.76, 10.507], [7.541, 4.341, 9.544], [5.574, 9.412, 11.825], [2.221, 6.585, 12.122], [9.46, 9.825, 6.147], [7.765, 2.936, 10.295], [7.665, 1.368, 7.979], [1.809, 9.397, 5.888], [10.428, 7.375, 13.818], [6.841, 5.403, 6.87], [6.835, 9.361, 7.897], [4.782, 6.425, 14.237], [0.754, 2.836, 9.923], [6.793, 7.977, 8.753], [0.389, 10.054, 5.363], [3.007, 0.001, 5.656], [6.725, 9.956, 12.886], [3.948, 2.685, 5.647], [3.177, 4.408, 8.994], [1.074, 7.456, 8.092], [0.328, 6.162, 5.326], [9.141, 1.09, 8.653], [9.542, 6.713, 6.204], [6.333, 9.311, 14.317], [3.537, 4.511, 7.42], [6.843, 1.068, 12.973], [1.768, 9.131, 15.857], [0.264, 3.204, 11.381], [3.166, 1.264, 7.811], [1.465, 8.93, 7.451], [3.652, 2.926, 12.758], [3.303, 8.462, 10.883], [2.218, 7.992, 5.126], [9.889, 8.105, 10.675], [9.449, 9.593, 11.266], [8.254, 5.712, 6.091], [1.815, 1.556, 10.012], [6.946, 0.243, 7.027], [3.101, 1.735, 13.731], [9.825, 8.832, 23.47], [2.821, 2.335, 21.901], [8.07, 4.739, 23.896], [8.073, 0.925, 22.381], [9.819, 2.337, 21.898], [4.572, 0.925, 22.384], [6.091, 2.308, 19.793], [8.037, 1.294, 20.192], [2.821, 7.582, 21.884], [1.073, 9.977, 23.902], [7.993, 8.999, 19.811], [8.076, 9.981, 23.902], [9.823, 5.055, 22.082], [6.323, 8.834, 23.474], [6.321, 10.309, 22.092], [1.074, 6.17, 22.364], [7.643, 7.598, 10.029], [4.693, 6.315, 20.259], [4.569, 9.98, 23.907], [1.061, 6.632, 20.263], [9.828, 7.583, 21.882], [2.823, 3.588, 23.482], [6.322, 3.591, 23.478], [8.07, 2.295, 23.854], [2.812, 2.21, 19.58], [9.821, 3.589, 23.48], [9.824, 10.309, 22.086], [6.333, 1.296, 18.062], [3.031, 7.69, 19.794], [2.079, 2.702, 16.193], [4.574, 2.293, 23.858], [5.316, 4.87, 16.481], [6.279, 7.86, 19.796], [1.073, 0.924, 22.38], [10.005, 2.381, 19.835], [6.297, 6.582, 18.208], [1.073, 7.534, 23.84], [9.993, 8.094, 19.679], [1.073, 4.733, 23.898], [4.572, 4.498, 14.735], [1.507, 8.811, 19.049], [4.592, 8.863, 19.61], [6.323, 5.056, 22.076], [8.076, 7.54, 23.836], [6.318, 2.336, 21.897], [2.824, 5.053, 22.084], [4.678, 5.018, 18.468], [8.073, 6.174, 22.362], [9.847, 9.692, 18.206], [4.574, 4.737, 23.898], [7.977, 6.455, 20.288], [2.822, 8.831, 23.472], [2.654, 4.43, 15.141], [1.243, 10.06, 17.445], [1.068, 2.29, 23.855], [1.252, 3.483, 19.759], [8.906, 2.703, 15.325], [6.608, 4.056, 18.896], [6.325, 7.586, 21.883], [4.381, 3.546, 19.822], [3.929, 2.072, 15.207], [2.98, 3.671, 17.767], [1.045, 1.048, 20.208], [9.439, 4.188, 19.252], [4.576, 7.54, 23.836], [2.505, 1.153, 17.744], [8.084, 5.396, 18.583], [2.823, 10.308, 22.088], [9.198, 1.822, 17.992], [4.505, 1.114, 20.27], [4.573, 6.172, 22.363], [7.939, 10.457, 18.376], [0.4, 1.136, 16.228], [5.756, 2.757, 11.554], [9.659, 6.835, 18.26], [1.568, 2.141, 14.15], [9.424, 1.852, 12.796], [0.344, 3.94, 16.381], [1.069, 5.28, 18.324], [6.131, 6.405, 12.339], [1.493, 4.509, 13.022], [6.002, 4.274, 13.226], [8.23, 0.386, 16.175], [3.298, 0.203, 13.349], [3.163, 6.416, 18.235], [5.833, 0.504, 15.942], [6.581, 9.217, 17.388], [9.627, 4.886, 14.14], [1.716, 8.876, 13.569], [8.406, 5.121, 16.513], [6.347, 7.265, 15.952]]}, "structure_after_r2SCAN": {"cell_angstrom": [10.5, 10.5, 29.0], "elements": "O O Si O Si O Si O O O O Si O Si O O Si O O O O O O Si O O O O Si O O O Si Si Si O O Si O O Si O Si O O Si Si O O Si O Si Si O Si Si O O O O O O O O O O O Si O O Si Si Hf O O Hf O Hf Hf O O O O O O Hf O Hf O O O O O Hf Hf O Hf Hf O O Hf Hf O O Hf Hf Hf O O Hf O Hf O O O O O O Hf Hf O O O Hf O Hf O O O O O O O O O O O O Hf O O O Hf Hf O Pr O O Sr O Pr Pr Sr O O O O Pr O O Pr O Pr", "tags": "1110001100010010101011111100111101111010010011000101000010111001101101012222221122122222112122221221112112112121112222121212112111211111211211211111111111111111111", "positions_angstrom": [[3.993, 3.04, 9.587], [3.523, 5.759, 9.879], [2.652, 6.986, 10.604], [10.055, 2.446, 8.889], [4.059, 4.326, 5.939], [10.076, 6.903, 7.731], [9.189, 4.316, 15.501], [0.132, 10.118, 12.164], [9.13, 8.247, 5.852], [6.52, 6.773, 7.694], [8.006, 0.011, 5.784], [4.621, 9.336, 10.445], [5.602, 4.932, 5.873], [1.937, 6.441, 5.631], [1.4, 7.222, 9.616], [5.473, 0.71, 6.521], [9.15, 6.529, 13.533], [7.048, 4.171, 7.926], [8.118, 9.447, 12.188], [9.766, 10.467, 7.637], [9.085, 0.241, 10.088], [5.3, 8.317, 9.4], [4.31, 0.406, 10.034], [3.303, 1.525, 9.384], [6.317, 5.025, 10.393], [8.846, 5.427, 9.539], [3.003, 5.303, 5.093], [2.064, 6.485, 7.256], [9.105, 1.578, 16.171], [8.767, 6.207, 11.938], [1.624, 4.054, 9.214], [7.692, 6.953, 14.035], [3.913, 1.186, 6.365], [8.939, 6.774, 10.442], [7.533, 4.346, 9.531], [5.604, 9.339, 11.716], [2.285, 6.655, 12.098], [9.46, 9.825, 6.147], [7.754, 2.947, 10.271], [7.665, 1.368, 7.979], [1.809, 9.397, 5.888], [10.434, 7.41, 13.69], [6.841, 5.403, 6.87], [6.835, 9.361, 7.897], [4.662, 6.574, 14.028], [0.757, 2.837, 9.912], [6.793, 7.977, 8.753], [0.389, 10.054, 5.363], [3.007, 0.001, 5.656], [6.682, 9.976, 12.804], [3.948, 2.685, 5.647], [3.188, 4.413, 8.995], [1.074, 7.456, 8.092], [0.328, 6.162, 5.326], [9.141, 1.09, 8.653], [9.542, 6.713, 6.204], [6.208, 9.331, 14.2], [3.537, 4.511, 7.42], [6.702, 1.086, 12.878], [1.744, 9.252, 15.688], [0.22, 3.203, 11.344], [3.166, 1.264, 7.811], [1.465, 8.93, 7.451], [3.585, 3.059, 12.648], [3.27, 8.515, 10.776], [2.218, 7.992, 5.126], [9.839, 8.136, 10.547], [9.451, 9.596, 11.221], [8.254, 5.712, 6.091], [1.83, 1.568, 10.009], [6.946, 0.243, 7.027], [2.98, 1.839, 13.556], [9.564, 8.955, 23.221], [2.56, 2.458, 21.652], [7.809, 4.862, 23.648], [7.812, 1.048, 22.133], [9.558, 2.46, 21.649], [4.311, 1.048, 22.136], [5.844, 2.41, 19.545], [7.786, 1.404, 19.94], [2.56, 7.705, 21.636], [0.812, 10.1, 23.653], [7.743, 9.109, 19.574], [7.815, 10.104, 23.654], [9.562, 5.178, 21.833], [6.062, 8.956, 23.225], [6.06, 10.432, 21.844], [0.814, 6.293, 22.116], [7.569, 7.59, 10.065], [4.439, 6.435, 20.012], [4.308, 10.103, 23.658], [0.798, 6.759, 20.013], [9.567, 7.706, 21.633], [2.562, 3.711, 23.234], [6.061, 3.714, 23.229], [7.81, 2.418, 23.605], [2.559, 2.338, 19.371], [9.56, 3.712, 23.231], [9.563, 10.432, 21.837], [6.11, 1.404, 17.814], [2.766, 7.806, 19.546], [1.874, 2.8, 16.009], [4.313, 2.416, 23.609], [5.089, 4.998, 16.275], [6.016, 7.981, 19.557], [0.812, 1.047, 22.131], [9.756, 2.481, 19.608], [6.058, 6.679, 17.993], [0.812, 7.657, 23.592], [9.732, 8.168, 19.413], [0.812, 4.856, 23.649], [4.392, 4.658, 14.526], [1.255, 8.934, 18.806], [4.328, 8.969, 19.358], [6.062, 5.179, 21.828], [7.815, 7.663, 23.587], [6.057, 2.458, 21.649], [2.564, 5.176, 21.835], [4.427, 5.134, 18.261], [7.812, 6.296, 22.114], [9.587, 9.737, 17.915], [4.313, 4.86, 23.65], [7.755, 6.58, 20.036], [2.562, 8.954, 23.224], [2.476, 4.525, 14.963], [1.001, 10.156, 17.207], [0.808, 2.413, 23.606], [0.998, 3.601, 19.58], [8.671, 2.796, 15.131], [6.354, 4.157, 18.668], [6.064, 7.709, 21.635], [4.138, 3.663, 19.603], [3.731, 2.124, 15.069], [2.728, 3.783, 17.563], [0.788, 1.155, 19.961], [9.191, 4.269, 18.987], [4.315, 7.662, 23.587], [2.189, 1.28, 17.533], [7.835, 5.486, 18.364], [2.562, 10.43, 21.84], [9.012, 1.871, 17.753], [4.246, 1.231, 20.013], [4.312, 6.295, 22.114], [7.697, 10.54, 18.141], [0.137, 1.161, 15.887], [5.752, 2.835, 11.548], [9.429, 6.908, 17.983], [1.428, 2.241, 13.918], [9.576, 1.775, 12.853], [0.111, 4.0, 16.23], [0.826, 5.356, 18.133], [6.165, 6.483, 12.244], [1.304, 4.653, 12.917], [5.957, 4.371, 13.178], [7.976, 0.469, 15.926], [3.21, 0.316, 13.144], [2.892, 6.518, 18.001], [5.6, 0.584, 15.727], [6.326, 9.297, 17.176], [9.506, 4.979, 14.035], [1.761, 8.873, 13.434], [8.138, 5.204, 16.297], [6.201, 7.348, 15.764]]}, "notes_on_the_results": {"known_limit": "Where our DFT code holds a lanthanide's 4f shell in the core, it uses pslibrary's PAW files with an added f projector. That projector was set by agreement with VASP, so a repeat in VASP isn't wholly independent. "}, "run_times": ["melt and quench of 2 cells with the learned potential PET-MAD, 64 runs (163 atoms): 2,326 to 5,967 s each on 4 vCPUs (AMD EPYC, Intel Xeon).", "r²SCAN relaxation in our DFT code, 128 runs (163 atoms): 181 to 1,067 s each on 16 vCPUs (AMD EPYC, Intel Xeon).", "HSE06 single point in our DFT code, 4 runs (163 atoms): 485 to 1,467 s each on 16 vCPUs (AMD EPYC, Intel Xeon)."]}